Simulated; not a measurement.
{"property": "adsorption energy", "adsorbate": "OH", "adsorbate_name": "hydroxyl radical", "adsorbate_formula": "HO", "surface": "bare TiN(111), ending in Ti", "series": ["Adsorption of OHx on bare TiN(111), ending in Ti, changing the number of H", "Adsorption of the radicals CH3, NH2, OH and F on bare TiN(111), ending in Ti, changing the element", "Adsorption of OH on the bare close-packed faces of TiN, TaN and WC, changing the compound", "Adsorption of OH on TiN(111), changing how the surface is ended"], "definition": "The energy of the slab with one adsorbate, less those of the relaxed clean slab and the free adsorbate, so that a negative one means binding. It has no zero-point, thermal or spin–orbit term.", "method": "Plane-wave PAW DFT, with a dipole correction and Gaussian smearing of 0.2 eV, extrapolated to none. r²SCAN+rVV10 relaxed the slabs at a cutoff of 570 eV with a shifted 2×2 mesh, and their energies are single points with a shifted 3×3 mesh. rev-vdW-DF2, vdW-DF2 and RPBE each relaxed the lowest structure and its references again, with no search of its own (so a looser form may be lower in it) and with the slab scaled to its own lattice, at 510 eV (570 for vdW-DF2). The free adsorbate is in a box, at Γ with 0.01 eV of smearing. The DFT code's cutoffs are the middle of a smooth edge, and its single points have its search for lower electronic states. Its runs with the adsorbate are spin-polarised, with a free moment.", "slab": "The slab was cut from the bulk crystal, with 7 atomic layers, of which 4 are Ti. The lowest 3 are held at the bulk's places. A held layer of O covers its back. Its cell has 48 Ti, 36 N and 12 O, and one adsorbate on one side, which is 1.08 per nm².", "search": "The learned potential PET-MAD with D3 and another learned potential proposed poses from 208 starts and 24 further moves. DFT took a few steps in 8 trials, and went on to relax 4. The search was for the whole molecule, and didn't look for its reactions, whose products may lie much lower. Starts were put in contact, so a barrier may lie between the gas and a structure here.", "known_errors": "Against 5 measured energies of small molecules on RuO₂, IrO₂ and TiN, r²SCAN+rVV10 failed our check. It missed them by 0.47 eV on average (41% of their mean), mostly binding too strongly. The other methods' errors in the energies were 31% in rev-vdW-DF2, 17% in vdW-DF2 and 36% in RPBE. Against the RPA on its own structures, on Cu, Ru, Mo and TiN, r²SCAN+rVV10 bound molecules more strongly by 0.42 eV on average (44%, in 38 cases), and atoms and radicals by 0.45 eV (12%, in 17). rev-vdW-DF2 did so by 21% and 13%. In 70 random cases, two searches that were at least as thorough as this one differed by over 0.05 eV in five (by up to 1.2 eV, or about 50%), and in a sixth only one of them found a minimum with the molecule whole. So a lower structure is missed in a few per cent or more. In 25 cases, 1.3 to 2 times the area moved the energy by 0.02 eV on average (1%), and 0.19 at most. On ten metallic faces two more held layers moved CO's and O's energies by 0.06 eV on average (2%), and by 0.13 at most.", "notes": ["This slab's lowest state is magnetic in r²SCAN+rVV10, and more weakly so in RPBE, which wasn't checked against a measurement.", "That magnetism lowers the clean slab by 0.7 eV in r²SCAN+rVV10, which is probably much exaggerated."], "adsorption_energy_eV": {"r²SCAN+rVV10": -5.68, "rev-vdW-DF2": -5.78, "vdW-DF2": -5.52, "RPBE": -5.05}, "agreement": "The 4 functionals agree on the sign. They span 0.73 eV, or 13% of r²SCAN+rVV10's value.", "lower_product_from_another_start": {"about": "So in r²SCAN+rVV10 the whole adsorbate is at best metastable. The barrier to this wasn't calculated and may be high, and other products may lie lower.", "binding": "It is split into O (bonded to the surface's Ti) and H (bonded to the surface's Ti). Within the adsorbate 1 O–H bond opened.", "energy_from_the_same_zero_eV": {"r²SCAN+rVV10": -7.54, "rev-vdW-DF2": -7.62, "vdW-DF2": -7.5, "RPBE": -6.78}}, "in_r²SCAN+rVV10": {"geometry": {"about": "A bond here is a distance within 0.4 Å of the sum of two covalent radii, or 0.3 Å with H.", "binding": "Its O is bonded to 3 Ti of the surface, in a hollow with no atom of the next layer beneath it.", "bonds_to_the_surface": {"adsorbate O to surface Ti (which had 3 N among its neighbours)": {"ang": [2.13, 2.13, 2.13], "bond_index_ICOBI": [0.34, 0.34, 0.33]}}, "height_of_its_lowest_O_over_the_outermost_Ti_ang": 1.27, "its_most_changed_bonds_free_and_adsorbed_ang": {"O–H": [[0.973, 0.961]]}, "largest_move_in_the_slab_but_for_H_ang": {"Ti": 0.03}, "shortest_distance_to_its_periodic_images_ang": 10.35}, "parts_of_the_energy_eV": {"straining_the_slab": 0.03, "straining_the_adsorbate": 0.01, "joining_the_two_in_those_shapes": -5.72}, "rVV10's_term_within_the_whole_eV": -0.12, "bader_charges_e": {"net_on_the_adsorbate's_atoms": -0.78, "at_its_closest_bonds_before_and_after": {"adsorbate O": [-0.56, -1.4], "surface Ti (which had 3 N among its neighbours)": [1.04, 1.25]}}, "dipole_of_the_free_adsorbate_debye": 1.64, "work_function_clean_and_covered_eV": [4.57, 4.16], "d_band_centre_of_the_clean_site_from_the_fermi_level_eV": {"Ti": 1.07}, "moments_muB": {"free_adsorbate": 1.0, "clean_slab": 9.29, "slab_with_the_adsorbate": 7.5, "of_which_on_the_adsorbate_by_hirshfeld": 0.06, "sum_of_the_slab's_atoms'_sizes_clean_and_covered": [11.3, 8.9]}, "vibrations": {"about": "Harmonic and unscaled. The slab is fixed but for atoms bonded to the adsorbate (unless 6.5 or more times as heavy as their partner), so some modes are partly the slab's. The zero-point change is with all of it fixed. The adsorbed list has only modes with over 12% of their kinetic energy on the adsorbate. Modes against the surface are rough, and those under 100 cm⁻¹ aren't listed.", "free_per_cm": [3716], "adsorbed_per_cm": [3819, 579, 576, 472, 313, 312, 241, 217, 216], "change_of_zero_point_energy_on_adsorption_eV": 0.14}, "other_relaxed_structures": [{"binding": "Its O is bonded to 3 Ti of the surface, in a hollow with an atom of the next layer beneath it.", "closest_bonds": ["adsorbate O to surface Ti (which had 3 N among its neighbours), 2.13 Å", "adsorbate O to surface Ti (which had 3 N among its neighbours), 2.13 Å"], "energy_from_the_same_zero_eV": -5.64}], "structure": {"about": "In Å, from the slab's nearest atom, with z along the outward normal.", "cell_ang": [[10.347, 0.0, 0.0], [-5.174, 8.961, 0.0], [0.0, 0.0, 25.0]], "adsorbate": ["O -0.86 1.48 1.26", "H -0.86 1.48 2.22"], "nearest_atoms_of_the_slab": ["Ti 0.00 0.00 0.00", "Ti -2.57 1.49 0.00", "Ti 0.01 2.97 0.00", "N -1.72 2.98 -1.13", "N 0.87 1.48 -1.13", "N -1.72 -0.01 -1.12", "Ti -0.86 1.48 -2.35", "Ti -2.59 -1.52 -0.03", "Ti -2.59 4.50 -0.02", "Ti 2.62 1.49 -0.02"]}}, "as_the_other_functionals_relaxed_it": {"rev-vdW-DF2": {"lattice_longer_by_percent": 0.1, "bond_from_its_O_to_Ti_ang": 2.13}, "vdW-DF2": {"lattice_longer_by_percent": 2.5, "bond_from_its_O_to_Ti_ang": 2.18}, "RPBE": {"lattice_longer_by_percent": 1.2, "bond_from_its_O_to_Ti_ang": 2.17}}, "orbital_levels_from_the_vacuum_eV": {"about": "An empty level within 1.2 eV of the vacuum is left out.", "r²SCAN+rVV10": {"free_adsorbate": {"highest_filled": -7.69, "lowest_empty": -5.34}}}, "runs_below": "They are those on the slab with its adsorbate, and any that ran out of memory. The references' had like inputs, and are left out with their warnings. The first steps were stopped after six on purpose, which the DFT code can call a failure.", "run_times": ["relaxations with a learned potential, and not DFT (98 atoms): 16 s on one shared H100.", "search for poses with the learned potential PET-MAD-S 1.6.0 and D3 (98 atoms): 357 s on 16 vCPUs (Intel Xeon).", "r²SCAN+rVV10 first steps from several poses in the DFT code, 2 runs (98 atoms): 1,484 to 2,955 s each on 8 vCPUs (AMD EPYC).", "r²SCAN+rVV10 relaxation, 2 runs (98 atoms): 733 to 1,155 s each on 8 vCPUs (AMD EPYC).", "r²SCAN+rVV10 forces at displaced structures, for vibrations, in the DFT code (98 atoms): 10,105 s on 8 vCPUs (AMD EPYC).", "r²SCAN+rVV10 single point, 3 runs (98 atoms): 539 to 1,217 s each on 16 vCPUs (AMD EPYC).", "rev-vdW-DF2 relaxation, 2 runs (98 atoms): 179 to 314 s each on 8 vCPUs (AMD EPYC, Intel Xeon).", "rev-vdW-DF2 single point, 2 runs (98 atoms): 554 to 624 s each on 16 vCPUs (AMD EPYC).", "vdW-DF2 relaxation, 2 runs (98 atoms): 266 to 298 s each on 8 vCPUs (AMD EPYC).", "vdW-DF2 single point, 2 runs (98 atoms): 1,331 to 1,356 s each on 16 vCPUs (AMD EPYC, Intel Xeon).", "RPBE relaxation, 2 runs (98 atoms): 154 to 292 s each on 8 vCPUs (AMD EPYC).", "RPBE single point, 2 runs (98 atoms): 257 to 1,084 s each on 16 vCPUs (AMD EPYC, Intel Xeon)."]}